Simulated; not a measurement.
{"material": "Ti₃Ir on Ge(111)", "family": "metallic compounds on silicon and germanium", "design": {"semiconductor": "Ge", "face": "(111)", "contact": "Ti3Ir"}, "name": "Ti₃Ir on Ge(111)", "semiconductor": "Ge", "semiconductor_face": "(111)", "contact": "Ti3Ir", "contact_structure": "relaxed from COD 1537950", "contact_space_group": "Pm-3n", "spin": "none, so any magnetic order is left out", "terminating_element": null, "segregated_element": null, "method": "Periodic cells of alternating semiconductor and contact, each with two interfaces and its own orientation of the contact, which takes the strain. The learned potential PET-MAD chose each cell's endings and arrangement. Our DFT code then relaxed all but the semiconductor's middle in r²SCAN (PAW, 480 eV). A barrier joins r²SCAN's Fermi level to the bulk's HSE06 band edges through the electrostatic potential in that middle, with spin–orbit coupling in the valence edge. It and the interface energy are means of the cell's two interfaces. The interface energy is against the bulk semiconductor and the strained contact, whose strain energy is the learned potential's, at the chemical potentials given, and against the pure element for any added atoms. A relaxation has settled once its forces are under 0.12 eV/Å and the next step promises under 0.03 eV, or once they are under 0.35 eV/Å and two steps have gained under 0.03 eV.", "check_against_measurements": {"summary": "This method failed its comparison with measurements on such contacts. Against published barriers of 12 compound contacts on Si and Ge, half of them sputtered nitrides and most with one reading, it was 0.30 eV off (root mean square). The difference between two contacts was 0.36 eV off, which is worse than the 0.26 eV of predicting none, and had the right sign in only 7 of 18 pairs that differ by 0.2 eV or more. Three of the nitrides, including the worst miss, had an amorphous layer at the interface, which the calculation lacks, but it fails without them too. SiGe and interface energies are unchecked. So these values are this method's, and aren't known to be a real contact's.", "properties": {}}, "known_limit": "In the comparison with measurements, six of the seven contacts on Ge whose electron barriers were calculated under 0.35 eV measure 0.49 to 0.60 eV. So a low calculated electron barrier on Ge, or a high one for holes, is probably not a real contact's.", "notes": ["every interface is clean and at 0 K; the search lets the outer 3 to 4 Å of each crystal mix, which for a reactive metal can take up most or all of the contact, as that may be only 11 Å thick", "the search is short and can miss the lowest arrangement, and the barriers have no image lowering or band bending", "the k-mesh is shifted to leave out the zone's centre, so states at a band's very edge aren't sampled; a negative barrier means that the Fermi level lies in the band, and its size is rough", "VASP supplied the band edges' small steps from the k-mesh to the true extrema, and the spin–orbit shift"], "caution": "Some of these results are doubtful; see the notes after them.", "electron_barrier_eV": 0.35, "hole_barrier_eV": 0.3, "hse06_band_gap_eV": 0.65, "interface_energy_J_per_m2": 0.13, "values_are": "means over the cells", "cells_without_a_result": 0, "barrier_standard_error_eV": 0.12, "barrier_standard_error_is": "from the difference between a cell's two interfaces", "chemical_potentials_against_the_elements_eV": {"Ge": 0.0, "Ti": -0.41, "Ir": -1.24}, "cells": [{"contact_face": "(111)", "contact_strains_percent": [-1.6, -1.6], "area_angstrom2": 41.8, "formula": "Ge42Ir10Ti29", "electron_barrier_eV": 0.36, "hole_barrier_eV": 0.29, "interface_energy_J_per_m2": 0.27, "rough_electron_barriers_at_the_semiconductors_upper_and_lower_faces_from_the_field_in_its_middle_eV": [0.55, 0.18], "depth_of_the_deepest_atom_whose_bonding_differs_from_the_bulks_angstrom": 4.2, "k_mesh": [4, 4, 1], "largest_force_eV_per_angstrom": 0.059, "relaxation_settled": true, "thickest_mixed_layer_angstrom": 1.7, "contact_atoms": 39, "contact_atoms_over_3.6_angstrom_from_the_semiconductors": 21, "structure_from_the_learned_potential": {"lattice_angstrom": [[0.0, 6.951, 0.0], [-6.02, -3.476, 0.0], [1.998, 3.43, 37.327]], "species": ["Ir", "Ti", "Ti", "Ti", "Ir", "Ti", "Ti", "Ti", "Ir", "Ge", "Ge", "Ge", "Ti", "Ti", "Ge", "Ge", "Ge", "Ge", "Ge", "Ge", "Ge", "Ge", "Ge", "Ge", "Ge", "Ge", "Ge", "Ge", "Ge", "Ge", "Ge", "Ge", "Ge", "Ge", "Ge", "Ge", "Ge", "Ge", "Ge", "Ge", "Ge", "Ge", "Ge", "Ge", "Ge", "Ge", "Ge", "Ge", "Ge", "Ge", "Ge", "Ge", "Ge", "Ir", "Ti", "Ti", "Ti", "Ir", "Ti", "Ti", "Ti", "Ir", "Ti", "Ti", "Ti", "Ir", "Ti", "Ti", "Ti", "Ir", "Ti", "Ti", "Ti", "Ir", "Ti", "Ti", "Ti", "Ir", "Ti", "Ti", "Ti"], "cartesian_positions_angstrom": [[-6.02, 1.2, -15.424], [-3.546, 0.296, -14.831], [-0.456, 0.315, -14.826], [-2.023, 2.985, -14.827], [-4.016, -2.275, -14.012], [-4.464, 2.123, -13.252], [-6.004, -0.609, -13.252], [-1.588, 5.56, -13.244], [-2.011, 1.201, -12.842], [-3.833, -0.252, -12.049], [-5.856, -3.123, -12.058], [-2.357, 3.498, -12.037], [-4.02, -2.274, -10.509], [-1.986, 1.167, -10.313], [-1.986, 3.456, -8.81], [-0.011, 0.006, -8.8], [-3.989, 0.017, -8.804], [-6.011, 1.159, -7.871], [-3.998, 4.632, -7.774], [-1.998, 1.16, -7.711], [-2.007, 1.158, -5.325], [-4.013, -2.317, -5.325], [0.0, 4.634, -5.325], [0.0, 2.317, -4.506], [-2.007, 5.793, -4.506], [-4.013, 2.317, -4.506], [0.0, 2.317, -2.048], [-2.007, -1.158, -2.048], [-4.013, 2.317, -2.048], [-4.013, 0.0, -1.229], [0.0, 6.951, -1.229], [-2.007, 3.476, -1.229], [-4.013, 0.0, 1.229], [0.0, 0.0, 1.229], [-2.007, 3.476, 1.229], [-2.007, 1.158, 2.048], [-4.013, 4.634, 2.048], [0.0, 4.634, 2.048], [-2.007, 1.158, 4.506], [-4.013, -2.317, 4.506], [0.0, 4.634, 4.506], [0.0, 2.317, 5.325], [-2.007, 5.793, 5.325], [-4.013, 2.317, 5.325], [-0.027, 2.329, 7.79], [-4.011, 2.295, 7.79], [-1.991, -1.139, 7.791], [-4.029, -0.046, 8.626], [-5.974, 3.493, 8.625], [-2.047, 3.514, 8.629], [-5.63, 3.477, 11.078], [-4.21, -0.336, 11.08], [-2.206, 3.829, 11.08], [-6.019, 1.162, 11.873], [-3.547, 2.053, 12.277], [-2.008, -0.613, 12.278], [-0.468, 2.053, 12.276], [-4.015, -2.314, 12.887], [-4.488, 0.25, 13.795], [-1.558, 3.765, 13.795], [-6.0, 2.943, 13.793], [-2.009, 1.161, 14.435], [-5.549, -1.441, 15.2], [-4.011, 2.874, 15.201], [-2.494, -1.429, 15.203], [-6.022, 1.159, 15.967], [-0.482, 0.289, 16.68], [-3.528, 0.269, 16.681], [-2.022, 2.914, 16.682], [-4.017, -2.318, 17.427], [-1.533, 5.512, 18.158], [-6.024, -0.604, 18.159], [-4.505, 2.039, 18.162], [-2.012, 1.157, 18.885], [-2.505, 3.738, 19.63], [-5.551, -3.184, 19.632], [-4.004, -0.564, 19.634], [-6.026, 1.156, 20.344], [-3.537, 2.048, 21.119], [-2.027, -0.608, 21.118], [-0.487, 2.025, 21.122]]}, "structure_relaxed_in_r2scan": {"lattice_angstrom": [[0.0, 6.951, 0.0], [-6.02, -3.476, 0.0], [2.014, 3.403, 37.268]], "species": ["Ir", "Ti", "Ti", "Ti", "Ir", "Ti", "Ti", "Ti", "Ir", "Ge", "Ge", "Ge", "Ti", "Ti", "Ge", "Ge", "Ge", "Ge", "Ge", "Ge", "Ge", "Ge", "Ge", "Ge", "Ge", "Ge", "Ge", "Ge", "Ge", "Ge", "Ge", "Ge", "Ge", "Ge", "Ge", "Ge", "Ge", "Ge", "Ge", "Ge", "Ge", "Ge", "Ge", "Ge", "Ge", "Ge", "Ge", "Ge", "Ge", "Ge", "Ge", "Ge", "Ge", "Ir", "Ti", "Ti", "Ti", "Ir", "Ti", "Ti", "Ti", "Ir", "Ti", "Ti", "Ti", "Ir", "Ti", "Ti", "Ti", "Ir", "Ti", "Ti", "Ti", "Ir", "Ti", "Ti", "Ti", "Ir", "Ti", "Ti", "Ti"], "cartesian_positions_angstrom": [[-6.025, 1.222, -15.404], [-3.599, 0.334, -14.76], [-0.435, 0.282, -14.751], [-1.96, 3.049, -14.756], [-3.991, -2.274, -13.923], [-4.441, 2.164, -13.162], [-5.959, -0.617, -13.183], [-1.583, 5.553, -13.136], [-1.976, 1.2, -12.827], [-3.82, -0.223, -11.975], [-5.856, -3.134, -11.907], [-2.29, 3.479, -11.919], [-3.967, -2.257, -10.506], [-2.03, 1.116, -10.287], [-1.999, 3.437, -8.822], [-0.047, -0.02, -8.819], [-4.033, 0.011, -8.803], [-6.042, 1.146, -7.857], [-4.028, 4.611, -7.793], [-2.029, 1.135, -7.704], [-2.007, 1.158, -5.325], [-4.013, -2.317, -5.325], [0.0, 4.634, -5.325], [0.0, 2.317, -4.506], [-2.007, 5.793, -4.506], [-4.013, 2.317, -4.506], [0.0, 2.317, -2.048], [-2.007, -1.158, -2.048], [-4.013, 2.317, -2.048], [-4.013, 0.0, -1.229], [0.0, 6.951, -1.229], [-2.007, 3.476, -1.229], [-4.013, 0.0, 1.229], [0.0, 0.0, 1.229], [-2.007, 3.476, 1.229], [-2.007, 1.158, 2.048], [-4.013, 4.634, 2.048], [0.0, 4.634, 2.048], [-2.007, 1.158, 4.506], [-4.013, -2.317, 4.506], [0.0, 4.634, 4.506], [0.0, 2.317, 5.325], [-2.007, 5.793, 5.325], [-4.013, 2.317, 5.325], [-0.028, 2.323, 7.788], [-4.017, 2.282, 7.79], [-1.984, -1.157, 7.793], [-4.015, -0.059, 8.609], [-5.972, 3.482, 8.616], [-2.038, 3.486, 8.613], [-5.661, 3.457, 11.075], [-4.187, -0.303, 11.069], [-2.144, 3.792, 11.07], [-5.997, 1.158, 11.832], [-3.53, 2.075, 12.274], [-2.025, -0.605, 12.29], [-0.427, 2.016, 12.3], [-3.988, -2.33, 12.826], [-4.474, 0.29, 13.804], [-1.505, 3.7, 13.788], [-6.039, 2.913, 13.812], [-2.007, 1.151, 14.463], [-5.516, -1.437, 15.187], [-4.004, 2.902, 15.171], [-2.498, -1.454, 15.167], [-6.02, 1.159, 15.967], [-0.47, 0.277, 16.664], [-3.539, 0.277, 16.666], [-2.008, 2.94, 16.65], [-4.012, -2.311, 17.396], [-1.547, 5.528, 18.156], [-6.029, -0.626, 18.171], [-4.486, 2.071, 18.136], [-2.012, 1.161, 18.889], [-2.488, 3.736, 19.622], [-5.558, -3.199, 19.633], [-3.991, -0.542, 19.615], [-6.019, 1.152, 20.344], [-3.548, 2.013, 21.098], [-1.99, -0.618, 21.124], [-0.487, 2.046, 21.102]]}}, {"contact_face": "(100)", "contact_strains_percent": [-1.6, -5.3], "area_angstrom2": 69.7, "formula": "Ge72Ir18Ti60", "electron_barrier_eV": 0.35, "hole_barrier_eV": 0.31, "interface_energy_J_per_m2": -0.01, "rough_electron_barriers_at_the_semiconductors_upper_and_lower_faces_from_the_field_in_its_middle_eV": [0.51, 0.18], "depth_of_the_deepest_atom_whose_bonding_differs_from_the_bulks_angstrom": 4.1, "k_mesh": [4, 4, 1], "largest_force_eV_per_angstrom": 0.072, "relaxation_settled": true, "thickest_mixed_layer_angstrom": 1.7, "contact_atoms": 78, "contact_atoms_over_3.6_angstrom_from_the_semiconductors": 49, "structure_from_the_learned_potential": {"lattice_angstrom": [[0.0, 6.951, 0.0], [-10.033, -3.476, 0.0], [-0.269, 0.246, 39.642]], "species": ["Ti", "Ti", "Ti", "Ir", "Ti", "Ir", "Ir", "Ti", "Ti", "Ti", "Ti", "Ge", "Ge", "Ti", "Ge", "Ge", "Ge", "Ti", "Ti", "Ti", "Ti", "Ti", "Ge", "Ge", "Ge", "Ge", "Ge", "Ge", "Ge", "Ge", "Ge", "Ge", "Ge", "Ge", "Ge", "Ge", "Ge", "Ge", "Ge", "Ge", "Ge", "Ge", "Ge", "Ge", "Ge", "Ge", "Ge", "Ge", "Ge", "Ge", "Ge", "Ge", "Ge", "Ge", "Ge", "Ge", "Ge", "Ge", "Ge", "Ge", "Ge", "Ge", "Ge", "Ge", "Ge", "Ge", "Ge", "Ge", "Ge", "Ge", "Ge", "Ge", "Ge", "Ge", "Ge", "Ge", "Ge", "Ge", "Ge", "Ge", "Ge", "Ge", "Ti", "Ge", "Ge", "Ge", "Ge", "Ge", "Ge", "Ge", "Ti", "Ti", "Ti", "Ti", "Ti", "Ti", "Ti", "Ti", "Ir", "Ir", "Ir", "Ti", "Ti", "Ti", "Ti", "Ti", "Ti", "Ti", "Ir", "Ir", "Ir", "Ti", "Ti", "Ti", "Ti", "Ti", "Ti", "Ir", "Ir", "Ir", "Ti", "Ti", "Ti", "Ti", "Ti", "Ti", "Ti", "Ti", "Ti", "Ti", "Ti", "Ti", "Ir", "Ir", "Ir", "Ti", "Ti", "Ti", "Ti", "Ti", "Ti", "Ir", "Ir", "Ir", "Ti", "Ti", "Ti", "Ti", "Ti", "Ti"], "cartesian_positions_angstrom": [[-5.077, -0.404, -14.626], [-8.387, 2.944, -14.525], [-1.64, 2.847, -14.477], [-3.359, 1.274, -13.358], [-5.751, 2.275, -13.395], [-6.611, -2.232, -13.295], [-0.093, 4.614, -13.249], [-1.041, 0.153, -13.221], [-9.162, -1.477, -13.198], [-3.486, 4.699, -13.281], [-7.568, 0.375, -13.14], [-5.19, -0.421, -12.06], [-8.108, 2.796, -11.962], [-1.788, 2.841, -11.664], [-1.602, 5.325, -11.361], [-4.296, 2.528, -11.282], [-10.031, -2.217, -10.811], [-7.315, -1.694, -10.829], [-9.332, 0.431, -10.799], [-2.788, 0.452, -10.778], [-6.452, 1.242, -10.456], [-4.034, 4.917, -10.316], [-1.916, 3.346, -8.968], [-6.053, 3.595, -8.908], [-7.973, -0.049, -8.607], [-0.021, 6.972, -8.617], [-4.044, 0.009, -8.549], [-0.036, 4.591, -7.86], [-2.013, 1.182, -7.762], [-3.965, 4.545, -7.768], [-6.017, 1.263, -7.771], [-7.993, -2.35, -7.751], [-8.027, -2.317, -5.325], [-4.013, 4.634, -5.325], [-6.02, 1.158, -5.325], [0.0, 4.634, -5.325], [-2.007, 1.158, -5.325], [-6.02, -1.158, -4.506], [-2.007, 5.793, -4.506], [-4.013, 2.317, -4.506], [-8.027, 2.317, -4.506], [0.0, 2.317, -4.506], [-6.02, -1.158, -2.048], [-2.007, 5.793, -2.048], [-4.013, 2.317, -2.048], [-8.027, 2.317, -2.048], [0.0, 2.317, -2.048], [-4.013, 0.0, -1.229], [0.0, 6.951, -1.229], [-2.007, 3.476, -1.229], [-6.02, 3.476, -1.229], [-8.027, 0.0, -1.229], [-4.013, 0.0, 1.229], [0.0, 6.951, 1.229], [-2.007, 3.476, 1.229], [-6.02, 3.476, 1.229], [-8.027, 0.0, 1.229], [-2.007, 1.158, 2.048], [-8.027, -2.317, 2.048], [0.0, 4.634, 2.048], [-4.013, 4.634, 2.048], [-6.02, 1.158, 2.048], [-2.007, 1.158, 4.506], [-8.027, -2.317, 4.506], [0.0, 4.634, 4.506], [-4.013, 4.634, 4.506], [-6.02, 1.158, 4.506], [0.0, 2.317, 5.325], [-6.02, -1.158, 5.325], [-8.027, 2.317, 5.325], [-2.007, 5.793, 5.325], [-4.013, 2.317, 5.325], [-4.066, 2.267, 7.73], [-8.099, 2.357, 7.745], [-0.118, 2.288, 7.828], [-6.045, -1.186, 7.814], [-1.993, 5.76, 7.904], [-8.096, 0.028, 8.536], [-6.051, 3.386, 8.639], [-4.061, 0.014, 8.742], [-2.181, 3.343, 8.864], [-9.94, -3.424, 8.944], [-0.246, 4.59, 10.024], [-7.104, -2.022, 10.802], [-3.261, 1.177, 10.884], [-6.157, 2.385, 11.074], [-4.364, 4.319, 11.097], [-7.934, 0.595, 11.125], [-9.808, -1.336, 11.242], [-2.011, 5.968, 11.333], [-5.344, -0.244, 11.682], [-8.824, 3.188, 11.72], [-2.045, 3.282, 11.687], [-4.429, 2.302, 13.119], [-6.143, 4.098, 13.247], [-9.493, 0.61, 13.303], [-7.808, -1.164, 13.312], [-2.711, 0.562, 13.415], [-3.575, 4.953, 13.406], [-6.961, 1.461, 13.42], [-0.295, 1.426, 13.533], [-1.025, 5.702, 13.655], [-5.261, -0.282, 14.522], [-8.585, 3.198, 14.588], [-1.976, 3.146, 14.596], [-9.457, -1.194, 15.94], [-6.084, 2.286, 15.847], [-2.781, 5.755, 16.007], [-0.257, 4.901, 16.017], [-6.952, -2.017, 15.902], [-3.613, 1.448, 15.921], [-7.794, 0.608, 15.902], [-4.469, 4.102, 15.851], [-1.116, 0.599, 16.036], [-1.958, 3.182, 17.273], [-8.602, 3.164, 17.26], [-5.298, -0.282, 17.22], [-0.264, 1.437, 18.57], [-6.954, 1.451, 18.535], [-3.616, 4.926, 18.545], [-9.438, 0.6, 18.556], [-6.094, 4.1, 18.514], [-2.767, 0.608, 18.582], [-1.126, 5.751, 18.599], [-7.818, -1.198, 18.545], [-4.483, 2.289, 18.517], [-1.937, 3.162, 19.867], [-8.628, 3.19, 19.866], [-5.303, -0.278, 19.838], [-9.433, -1.209, 21.182], [-6.105, 2.311, 21.138], [-2.749, 5.754, 21.163], [-0.267, 4.91, 21.184], [-6.962, -2.014, 21.158], [-3.609, 1.456, 21.15], [-7.83, 0.627, 21.175], [-4.469, 4.098, 21.117], [-1.123, 0.595, 21.195], [-1.903, 3.159, 22.475], [-8.632, 3.174, 22.481], [-5.302, -0.251, 22.414], [-0.281, 1.404, 23.824], [-6.963, 1.505, 23.777], [-3.604, 4.933, 23.684], [-9.447, 0.604, 23.842], [-6.08, 4.159, 23.759], [-2.796, 0.585, 23.776], [-1.151, 5.706, 23.844], [-7.821, -1.187, 23.82], [-4.436, 2.345, 23.704]]}, "structure_relaxed_in_r2scan": {"lattice_angstrom": [[0.0, 6.951, 0.0], [-10.033, -3.476, 0.0], [-0.216, 0.355, 39.651]], "species": ["Ti", "Ti", "Ti", "Ir", "Ti", "Ir", "Ir", "Ti", "Ti", "Ti", "Ti", "Ge", "Ge", "Ti", "Ge", "Ge", "Ge", "Ti", "Ti", "Ti", "Ti", "Ti", "Ge", "Ge", "Ge", "Ge", "Ge", "Ge", "Ge", "Ge", "Ge", "Ge", "Ge", "Ge", "Ge", "Ge", "Ge", "Ge", "Ge", "Ge", "Ge", "Ge", "Ge", "Ge", "Ge", "Ge", "Ge", "Ge", "Ge", "Ge", "Ge", "Ge", "Ge", "Ge", "Ge", "Ge", "Ge", "Ge", "Ge", "Ge", "Ge", "Ge", "Ge", "Ge", "Ge", "Ge", "Ge", "Ge", "Ge", "Ge", "Ge", "Ge", "Ge", "Ge", "Ge", "Ge", "Ge", "Ge", "Ge", "Ge", "Ge", "Ge", "Ti", "Ge", "Ge", "Ge", "Ge", "Ge", "Ge", "Ge", "Ti", "Ti", "Ti", "Ti", "Ti", "Ti", "Ti", "Ti", "Ir", "Ir", "Ir", "Ti", "Ti", "Ti", "Ti", "Ti", "Ti", "Ti", "Ir", "Ir", "Ir", "Ti", "Ti", "Ti", "Ti", "Ti", "Ti", "Ir", "Ir", "Ir", "Ti", "Ti", "Ti", "Ti", "Ti", "Ti", "Ti", "Ti", "Ti", "Ti", "Ti", "Ti", "Ir", "Ir", "Ir", "Ti", "Ti", "Ti", "Ti", "Ti", "Ti", "Ir", "Ir", "Ir", "Ti", "Ti", "Ti", "Ti", "Ti", "Ti"], "cartesian_positions_angstrom": [[-5.143, -0.437, -14.631], [-8.453, 2.863, -14.53], [-1.672, 2.738, -14.449], [-3.403, 1.146, -13.416], [-5.758, 2.354, -13.494], [-6.643, -2.232, -13.362], [-0.167, 4.513, -13.283], [-1.044, 0.069, -13.217], [-9.155, -1.611, -13.196], [-3.418, 4.82, -13.224], [-7.612, 0.402, -13.132], [-5.256, -0.474, -12.032], [-8.091, 2.768, -11.963], [-1.818, 2.832, -11.655], [-1.561, 5.31, -11.279], [-4.302, 2.537, -11.395], [-10.09, -2.257, -10.802], [-7.351, -1.772, -10.84], [-9.317, 0.404, -10.818], [-2.89, 0.398, -10.849], [-6.385, 1.289, -10.443], [-4.0, 4.86, -10.296], [-1.913, 3.364, -9.008], [-6.064, 3.619, -8.898], [-7.958, -0.051, -8.638], [-0.012, 7.018, -8.592], [-4.07, 0.016, -8.579], [-0.033, 4.612, -7.888], [-2.042, 1.201, -7.763], [-3.984, 4.55, -7.757], [-6.017, 1.254, -7.763], [-7.996, -2.334, -7.732], [-8.027, -2.317, -5.325], [-4.013, 4.634, -5.325], [-6.02, 1.158, -5.325], [0.0, 4.634, -5.325], [-2.007, 1.158, -5.325], [-6.02, -1.158, -4.506], [-2.007, 5.793, -4.506], [-4.013, 2.317, -4.506], [-8.027, 2.317, -4.506], [0.0, 2.317, -4.506], [-6.02, -1.158, -2.048], [-2.007, 5.793, -2.048], [-4.013, 2.317, -2.048], [-8.027, 2.317, -2.048], [0.0, 2.317, -2.048], [-4.013, 0.0, -1.229], [0.0, 6.951, -1.229], [-2.007, 3.476, -1.229], [-6.02, 3.476, -1.229], [-8.027, 0.0, -1.229], [-4.013, 0.0, 1.229], [0.0, 6.951, 1.229], [-2.007, 3.476, 1.229], [-6.02, 3.476, 1.229], [-8.027, 0.0, 1.229], [-2.007, 1.158, 2.048], [-8.027, -2.317, 2.048], [0.0, 4.634, 2.048], [-4.013, 4.634, 2.048], [-6.02, 1.158, 2.048], [-2.007, 1.158, 4.506], [-8.027, -2.317, 4.506], [0.0, 4.634, 4.506], [-4.013, 4.634, 4.506], [-6.02, 1.158, 4.506], [0.0, 2.317, 5.325], [-6.02, -1.158, 5.325], [-8.027, 2.317, 5.325], [-2.007, 5.793, 5.325], [-4.013, 2.317, 5.325], [-4.07, 2.202, 7.733], [-8.116, 2.334, 7.741], [-0.144, 2.285, 7.814], [-6.012, -1.229, 7.826], [-1.987, 5.73, 7.875], [-8.069, -0.031, 8.483], [-6.059, 3.332, 8.608], [-4.006, -0.044, 8.772], [-2.223, 3.342, 8.872], [-9.982, -3.446, 8.902], [-0.163, 4.521, 9.882], [-7.125, -2.011, 10.873], [-3.201, 1.1, 10.909], [-6.11, 2.423, 11.025], [-4.302, 4.356, 11.098], [-7.899, 0.621, 11.082], [-9.771, -1.339, 11.2], [-1.79, 5.903, 11.436], [-5.386, -0.233, 11.677], [-8.858, 3.183, 11.737], [-2.01, 3.257, 11.64], [-4.445, 2.293, 13.136], [-6.127, 4.119, 13.242], [-9.519, 0.655, 13.245], [-7.856, -1.116, 13.343], [-2.735, 0.534, 13.468], [-3.55, 4.952, 13.394], [-6.992, 1.504, 13.366], [-0.325, 1.436, 13.484], [-1.02, 5.746, 13.886], [-5.266, -0.285, 14.493], [-8.576, 3.251, 14.574], [-1.982, 3.134, 14.591], [-9.466, -1.179, 15.894], [-6.073, 2.285, 15.786], [-2.788, 5.751, 16.092], [-0.255, 4.893, 16.074], [-6.972, -1.989, 15.879], [-3.635, 1.454, 15.909], [-7.825, 0.652, 15.848], [-4.503, 4.129, 15.8], [-1.157, 0.637, 16.108], [-1.982, 3.188, 17.267], [-8.607, 3.177, 17.234], [-5.341, -0.255, 17.182], [-0.286, 1.439, 18.582], [-6.969, 1.464, 18.518], [-3.631, 4.941, 18.541], [-9.427, 0.623, 18.558], [-6.092, 4.136, 18.453], [-2.784, 0.618, 18.644], [-1.141, 5.745, 18.652], [-7.857, -1.204, 18.539], [-4.518, 2.291, 18.46], [-1.928, 3.144, 19.879], [-8.63, 3.21, 19.862], [-5.343, -0.27, 19.82], [-9.416, -1.225, 21.211], [-6.102, 2.311, 21.062], [-2.748, 5.747, 21.21], [-0.272, 4.91, 21.206], [-6.972, -1.994, 21.131], [-3.624, 1.461, 21.142], [-7.862, 0.655, 21.191], [-4.484, 4.113, 21.021], [-1.159, 0.608, 21.233], [-1.879, 3.192, 22.503], [-8.657, 3.162, 22.491], [-5.289, -0.242, 22.421], [-0.284, 1.409, 23.846], [-6.954, 1.559, 23.772], [-3.624, 4.927, 23.735], [-9.407, 0.622, 23.868], [-6.077, 4.212, 23.59], [-2.793, 0.585, 23.795], [-1.186, 5.678, 23.873], [-7.84, -1.162, 23.845], [-4.426, 2.36, 23.573]]}}], "notes_on_the_results": {"notes": ["the chemical potentials given are in the middle of the range that the two crystals allow; the search could add or remove atoms at those, as if from a reservoir, and the interface energy includes what that gained; had the two crystals been their only source, with pure elements left over, the same cells would give about 0.3 J/m², or less if those elements reacted in turn", "at electron barriers under 0.28 eV the Fermi level is inside r²SCAN's own conduction band, whose electrons may hold the barrier up", "in all of its cells the two crystals have mixed, so the interface isn't abrupt: the barrier there is that of the mixed layer found, and not of the contact's own crystal and face, and the interface energy includes the heat of that reaction, as far as this thin cell and short search let it go"]}, "run_times": ["structure search with the learned potential PET-MAD, 2 runs (81 to 150 atoms): 538 to 1,077 s each on 16 vCPUs (AMD EPYC).", "r²SCAN relaxation in our DFT code, 2 runs (81 to 150 atoms): 67 to 203 s each on 16 vCPUs (AMD EPYC).", "r²SCAN single point in our DFT code (81 atoms): 226 s on 16 vCPUs (AMD EPYC).", "r²SCAN single point in our DFT code (150 atoms): 133 s on 60 vCPUs (AMD EPYC)."]}